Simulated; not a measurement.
{"series": "Wet etching by H₃PO₄, with 1 further water molecule: Si–OSi(OH)₃, with OH or F on the centre", "what_changes": "the number of F groups on the centre", "about": "These values are gathered from the members' own records, and the series may have further members that aren't given here. A pair of members is compared in the methods that have both. The methods disagree on it if two put it in opposite orders, each by more than any stated margin, and it's otherwise too close to tell if one is within that margin. Signs are counted likewise. A percentage is null where the mean size is within the margin. Agreement between methods doesn't show that they're right.", "quantities": [{"quantity": "the free-energy barrier at 25 °C, in kJ/mol, as the largest rise from the separate reactants, their complex or an intermediate", "methods_and_checks": ["Each cluster is a free molecule, whose name gives the bond that breaks after a dash, or as atoms 1 and 2 of its SMILES, and one step's rate isn't a film's etch rate. The functionals' values are def2-TZVPD single points by PySCF 2.15.1, in SMD water unless another continuum is named, on B3LYP-D4's structures, which a learned potential proposed, and with B3LYP-D4's vibrations. Any CCSD(T) is Psi4 1.11's DLPNO, with MP2's correction to the basis limit and ωB97M-V's solvation. The separate reactants are the cluster alone, and the etchant with its waters, each at 1 mol/L but for water, which is pure. Every method's barrier is along the path whose top is the lowest found by ωB97M-V, though it may start from a minimum beside that path, and every method's highest free energy is on that same path, which needn't be the lowest by the other methods. These calculations missed their check against measurements. ωB97M-V's barriers are 13 kJ/mol (17%) off on average for molecules in water, and order 49 of 53 clearly different pairs rightly, but its differences are about as far off as the measured ones are large. Against films' etch rates it's 27 kJ/mol (30%) off for Si, Ge and their compounds, and 44 (54%) too low for metals' oxides. It orders only 24 of 35 clear pairs of films rightly, and wrongly makes nitride faster than silica in dilute HF, and Ge slower than Si in H₂O₂."], "members": [{"member": "Si(OH)₃–OSi(OH)₃", "note": "Associative.", "ωB97M-V": 76.6, "PBE0-D3(BJ)": 80.3, "r²SCAN-D4": 75.6, "LC-ωPBE-D3(BJ)": 74.8, "ωB97M-V in C-PCM": 80.7}, {"member": "Si(OH)₂F–OSi(OH)₃", "note": "Associative.", "ωB97M-V": 51.0, "PBE0-D3(BJ)": 58.5, "LC-ωPBE-D3(BJ)": 53.8, "ωB97M-V in C-PCM": 56.5}, {"member": "SiF₃–OSi(OH)₃", "note": "Associative.", "ωB97M-V": 45.9, "PBE0-D3(BJ)": 45.8, "r²SCAN-D4": 43.5, "LC-ωPBE-D3(BJ)": 44.7, "ωB97M-V in C-PCM": 47.3}]}, {"quantity": "the path's highest free energy above the separate reactants at 25 °C, in kJ/mol", "methods_and_checks": ["Each cluster is a free molecule, whose name gives the bond that breaks after a dash, or as atoms 1 and 2 of its SMILES, and one step's rate isn't a film's etch rate. The functionals' values are def2-TZVPD single points by PySCF 2.15.1, in SMD water unless another continuum is named, on B3LYP-D4's structures, which a learned potential proposed, and with B3LYP-D4's vibrations. Any CCSD(T) is Psi4 1.11's DLPNO, with MP2's correction to the basis limit and ωB97M-V's solvation. The separate reactants are the cluster alone, and the etchant with its waters, each at 1 mol/L but for water, which is pure. Every method's barrier is along the path whose top is the lowest found by ωB97M-V, though it may start from a minimum beside that path, and every method's highest free energy is on that same path, which needn't be the lowest by the other methods. These calculations missed their check against measurements. ωB97M-V's barriers are 13 kJ/mol (17%) off on average for molecules in water, and order 49 of 53 clearly different pairs rightly, but its differences are about as far off as the measured ones are large. Against films' etch rates it's 27 kJ/mol (30%) off for Si, Ge and their compounds, and 44 (54%) too low for metals' oxides. It orders only 24 of 35 clear pairs of films rightly, and wrongly makes nitride faster than silica in dilute HF, and Ge slower than Si in H₂O₂."], "members": [{"member": "Si(OH)₃–OSi(OH)₃", "ωB97M-V": 72.0, "PBE0-D3(BJ)": 68.3, "r²SCAN-D4": 62.5, "LC-ωPBE-D3(BJ)": 70.5, "ωB97M-V in C-PCM": 70.2}, {"member": "Si(OH)₂F–OSi(OH)₃", "ωB97M-V": 51.0, "PBE0-D3(BJ)": 52.2, "LC-ωPBE-D3(BJ)": 53.8, "ωB97M-V in C-PCM": 52.2}, {"member": "SiF₃–OSi(OH)₃", "ωB97M-V": 45.9, "PBE0-D3(BJ)": 45.8, "r²SCAN-D4": 41.4, "LC-ωPBE-D3(BJ)": 44.7, "ωB97M-V in C-PCM": 47.3}]}, {"quantity": "the free energy of the whole reaction with the neutral reagent, between separate molecules with no explicit water at 25 °C, in kJ/mol", "methods_and_checks": ["Each cluster is a free molecule, whose name gives the bond that breaks after a dash, or as atoms 1 and 2 of its SMILES, and one step's rate isn't a film's etch rate. The functionals' values are def2-TZVPD single points by PySCF 2.15.1, in SMD water unless another continuum is named, on B3LYP-D4's structures, which a learned potential proposed, and with B3LYP-D4's vibrations. Any CCSD(T) is Psi4 1.11's DLPNO, with MP2's correction to the basis limit and ωB97M-V's solvation. The separate reactants are the cluster alone, and the etchant with its waters, each at 1 mol/L but for water, which is pure.", "Against eight measured equilibria, ωB97M-V's net reactions are 28 kJ/mol (109%) too favourable for the four in which HF replaces a borate's OH, and 6 (47%) off on average for the rest."], "members": [{"member": "Si(OH)₃–OSi(OH)₃", "ωB97M-V": 7.5, "PBE0-D3(BJ)": 7.2, "r²SCAN-D4": 7.6, "LC-ωPBE-D3(BJ)": 7.4, "CCSD(T)": 7.5, "ωB97M-V in C-PCM": 6.6}, {"member": "Si(OH)₂F–OSi(OH)₃", "ωB97M-V": 15.3, "PBE0-D3(BJ)": 15.3, "r²SCAN-D4": 15.9, "LC-ωPBE-D3(BJ)": 15.0, "CCSD(T)": 15.6, "ωB97M-V in C-PCM": 17.3}, {"member": "SiF₃–OSi(OH)₃", "ωB97M-V": 23.7, "PBE0-D3(BJ)": 23.8, "r²SCAN-D4": 23.9, "LC-ωPBE-D3(BJ)": 24.0, "CCSD(T)": 24.0, "ωB97M-V in C-PCM": 25.8}], "agreement": {"margin": 4.0, "all methods": {"on_each_member's_sign": {"agree": 3, "disagree": 0}, "on_each_pair's_order": {"agree": 3, "disagree": 0}}, "PBE0-D3(BJ) against ωB97M-V": {"on_each_member's_sign": {"agree": 3, "disagree": 0}, "on_each_pair's_order": {"agree": 3, "disagree": 0}, "mean_difference": -0.0667, "mean_absolute_difference_as_percent_of_the_mean_size": 0.9, "mean_absolute_difference_in_changes_between_members_as_percent_of_their_mean_size": 2.5}, "r²SCAN-D4 against ωB97M-V": {"on_each_member's_sign": {"agree": 3, "disagree": 0}, "on_each_pair's_order": {"agree": 3, "disagree": 0}, "mean_difference": 0.3, "mean_absolute_difference_as_percent_of_the_mean_size": 1.9, "mean_absolute_difference_in_changes_between_members_as_percent_of_their_mean_size": 3.1}, "LC-ωPBE-D3(BJ) against ωB97M-V": {"on_each_member's_sign": {"agree": 3, "disagree": 0}, "on_each_pair's_order": {"agree": 3, "disagree": 0}, "mean_difference": -0.0333, "mean_absolute_difference_as_percent_of_the_mean_size": 1.5, "mean_absolute_difference_in_changes_between_members_as_percent_of_their_mean_size": 3.7}, "CCSD(T) against ωB97M-V": {"on_each_member's_sign": {"agree": 3, "disagree": 0}, "on_each_pair's_order": {"agree": 3, "disagree": 0}, "mean_difference": 0.2, "mean_absolute_difference_as_percent_of_the_mean_size": 1.3, "mean_absolute_difference_in_changes_between_members_as_percent_of_their_mean_size": 1.9}, "ωB97M-V in C-PCM against ωB97M-V": {"on_each_member's_sign": {"agree": 3, "disagree": 0}, "on_each_pair's_order": {"agree": 3, "disagree": 0}, "mean_difference": 1.07, "mean_absolute_difference_as_percent_of_the_mean_size": 10.8, "mean_absolute_difference_in_changes_between_members_as_percent_of_their_mean_size": 18.5}}}]}